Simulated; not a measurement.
{"formula": "Cu2SiS3", "space_group": "Cc", "property": "surface energy and band edges", "of": {"face": "(0 0 1)", "terminations": ["2 Cu, with Si at 0.13 Å beneath it as cut", "S, with 2 S at 0.16 Å beneath it as cut"]}, "method": {"name": "r²SCAN on a slab", "program": "dft"}, "notes": ["The cut breaks 5.7 Cu–S (2.27 to 2.29 Å) and 2.9 Si–S (2.25 Å) bonds per nm², for the two new faces together.", "The slab's two sides differ, so its energy and stress are their means, and any pair of numbers is in the order of the terminations.", "The slab is bare and stoichiometric. A learned potential (PET-OMat) chose its cut.", "The remaining notes are on the crystal's structure and ground state.", "r²SCAN puts Cu's and Ag's filled d levels too high, so such a compound's gap is typically 0.6 to 1.1 eV too narrow, and can close."], "caution": "Some of these results are doubtful; see the notes after them.", "structure": {"cell": {"a": 6.308, "b": 11.102, "c": 6.288, "beta": 108.31}, "sites": [["Cu", "4a", 0, 0.0875, 0], ["Cu", "4a", 0.0003, 0.2551, 0.4978], ["Si", "4a", 0.0216, 0.4152, 0.0203], ["S", "4a", 0.3716, 0.4158, 0.117], ["S", "4a", 0.3824, 0.2387, 0.6178], ["S", "4a", 0.3868, 0.0757, 0.1448]], "relaxed_in": "r²SCAN", "starting_structure": "a calculated one from the Materials Project", "slab": {"atoms": 36, "thickness_A": 17.9, "surface_cell": {"a": 6.31, "b": 6.38, "gamma": 60.4}}}, "values": {"mean_surface_energy_J_per_m2": null, "ionisation_energy_eV": null, "electron_affinity_eV": null}, "ground_state": {"method": "r²SCAN", "program": "dft", "energy_above_hull_meV_per_atom": 6, "magnetic_order": "none"}, "notes_on_the_results": {"notes": ["As cut, the slab has an electric field inside, from a polar cut or from charge that passes between its sides, and it wasn't relaxed. Another termination of this face needn't have one. Such a field tilts a slab's levels, and makes its energy depend on its thickness. So its figures are unreliable, and none is given as a value."], "on_the_method": {"known_error": "None applies, since it gives no value."}}, "run_times": {"this_property": ["The learned potential PET-OMat, first guess at the structure, which DFT may not use (12 atoms): 7 s on 4 vCPUs (AMD EPYC).", "The learned potential PET-OMat, screening and relaxations of candidate slabs, 5 runs (at most 128 atoms): from 77 s (1 face) to 4.3 min (15 faces) on 16 vCPUs, summing to 10 min.", "r²SCAN relaxation in a fixed cell, 2 runs (9 k-points, cell with vacuum): 49 s (24 atoms, 8 steps) and 89 s (36 atoms, 4 steps) on 16 vCPUs.", "r²SCAN single point, 8 runs: from 15 s (24 atoms, 4 k-points, cell with vacuum) to 72 s (24 atoms, 45 k-points) on 4 vCPUs, summing to 3.7 min.", "r²SCAN single point, 19 runs: from 17 s (24 atoms, 40 k-points) to 12 min (72 atoms, 45 k-points, cell with vacuum) on 16 vCPUs, summing to 60 min.", "r²SCAN single point with band energies (36 atoms, 16 k-points, bands at 20 k-points, cell with vacuum): 2.0 min on 16 vCPUs (AMD EPYC).", "r²SCAN single point with band energies, 2 runs (12 atoms, bands at 1 k-point): 14 s (36 k-points) and 16 s (45 k-points) on 4 vCPUs (Intel Xeon).", "HSE06 single point with band energies (12 atoms, 45 k-points, bands at 4 k-points): 66 s on 16 vCPUs (AMD EPYC).", "HSE06 single point (24 atoms, 4 k-points, cell with vacuum): 98 s on 16 vCPUs (AMD EPYC).", "Together these used 21 vCPU-hours.", "These runs were for 9 cuts of its faces together."]}}